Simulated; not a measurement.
{"formula": "Ba2Sc2O5", "space_group": "Pbam", "property": "effective masses", "method": {"name": "r²SCAN without spin–orbit coupling or phonons, as the bare bands' conductivity masses, averaged over each edge's carriers at 300 K", "program": "The DFT code and BoltzTraP2 26.3.1"}, "notes": ["A carrier's mass is the harmonic mean over directions.", "The distance to the next band is the least at one k-point, among the states within 0.1 eV of the edge.", "Coordinates of k are in the reciprocal axes of the conventional cell.", "The remaining notes are on the crystal's structure and ground state.", "The gap in r²SCAN is typically 20 to 30% too narrow, by our tests."], "caution": "Some of these results are doubtful; see the notes after them.", "structure": {"cell": {"a": 5.967, "b": 11.801, "c": 3.999}, "sites": [["Ba", "4g", 0.2341, 0.1263, 0], ["Sc", "4h", 0.2365, 0.8674, 0.5], ["O", "2b", 0, 0, 0.5], ["O", "4g", 0.1932, 0.4011, 0], ["O", "4h", 0.0208, 0.7417, 0.5]], "relaxed_in": "r²SCAN", "starting_structure": "a calculated one from the Materials Project"}, "values": {"electron_mass_mₑ": 1.1, "electron_masses_by_direction_mₑ": {"along c": 0.74, "along a": 1.3, "along b": 1.9}, "electron_density_of_states_mass_mₑ": 1.1, "effective_density_of_conduction_states_at_300_K_per_cm3": 3e+19, "conduction_bottom_at": "zone-boundary point k = (0, 0, 0.5)", "distance_to_the_next_conduction_band_eV": 0.04, "hole_mass_mₑ": 5.2, "hole_masses_by_direction_mₑ": {"along c": 2.7, "along a": 6.0, "along b": 26}, "hole_density_of_states_mass_mₑ": 7.9, "effective_density_of_valence_states_at_300_K_per_cm3": 5.5e+20, "valence_top_at": "zone-boundary point k = (0.5, 0.5, 0.5)", "distance_to_the_next_valence_band_eV": 0.0}, "ground_state": {"method": "r²SCAN", "program": "dft", "energy_above_hull_meV_per_atom": 18, "magnetic_order": "none"}, "notes_on_the_results": {"notes": ["Two bands meet at the valence top."], "on_the_method": {"known_error": "We have no test on bands as narrow as its holes', whose masses depend strongly on the functional, and whose real carriers often hop as small polarons, while in our tests the electrons' masses of 12 semiconductors were 8% off HSE06's."}}, "run_times": {"this_property": ["r²SCAN single point with band energies, 5 runs (18 atoms, 32 k-points): from 7 s (bands at 48 k-points) to 22 s (bands at 320 k-points) on 16 vCPUs (AMD EPYC), summing to 70 s.", "BoltzTraP2, band interpolation and Boltzmann transport (18 atoms, 6 bands, 308 irreducible k-points): 4 s on 4 vCPUs (Intel Xeon).", "Together these used 19 vCPU-minutes."]}}